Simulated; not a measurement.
{"property": "how strain changes a hop's barrier", "host": "wurtzite ZnO", "formula": "ZnO", "defect": "an interstitial Ag", "symbol": "Ag_i", "method": "Plane-wave PAW DFT, in a supercell of 140 sites with one k-point away from Γ, Gaussian smearing of 0.01 eV and no symmetry, at 0 K and without vibrations, dispersion or spin–orbit coupling. The starts are the lowest form and the highest saddle of the lowest path for long-range travel that a search with elastic bands had found in r²SCAN, without strain and with an older build. r²SCAN relaxed the atoms to 0.005 eV/Å without strain, and to 0.01 at each strain of the series. The saddle, to twice those forces, came from a minimum-mode search that tested its curvature and order once but not its ends, and was mostly followed by relaxations across that mode and our own Newton steps along it. HSE06 and PBEsol each moved the atoms again, without strain. Each method has its own lattice and elastic constants, and its cutoff's middle is 570 eV in r²SCAN, 510 eV in HSE06 and 510 eV in PBEsol. Each relaxed cell was searched for lower electronic states. A strained one starts from the unstrained structure and magnetic order, so another form may come lower under strain. Dipoles come from the stress less the perfect supercell's, averaged over the defect's own symmetry. Charged formation energies have Kumagai and Oba's correction, with r²SCAN's static permittivity and its slope in the strain. Their dipoles take the band edge's own slope, in place of the program's estimated offset. A barrier is a plain difference of energies.", "known_error": "This kind missed its check against measurements. The main methods missed five measured migration volumes, all small, by 93% of their mean size on average. Only one was in a host with a gap, germanium, where r²SCAN has the right sign but over twice the size. No saddle's anisotropy was checked. A migration volume can depend on the supercell's size, mostly in oxides and Ge. In r²SCAN a larger supercell changed 13 of 77 migration volumes by over 10% and 0.5 Å³, with a median of 19% among those. Ten of them were among the 32 in oxides, and two among the five in Ge.", "definitions": "Strain and stress are positive in tension. The conventional cell's a lies along x and its b in the plane of x and y, and tensors are listed as xx, yy, zz, yz, xz and xy. The elastic dipole is minus the formation energy's slope in the strain, with the atoms' chemical potentials fixed. The relaxation volume is that energy's slope in the pressure, where 1 Å³ is 6.24 meV/GPa. It's the crystal's change of volume at a fixed number of sites. An atom's listed neighbours are only its nearest, and may leave out bonds that are over about a tenth longer. A charged defect's values depend on where its electrons go, and have the Fermi level tied to the valence band's top unless they name the conduction band. Where a strain splits either edge, dipoles and slopes take its mean. The barrier is the saddle's energy over the lowest form's, which needn't lie beside it, and leaves out the defect's formation. The migration dipole is the saddle's less the mean over the lowest form's orientations, and a positive migration volume means that pressure raises the barrier. Under biaxial strain the crystal is a film on the named plane with a free face, and under uniaxial stress a bar along the named direction with free sides, both by linear elasticity. Slopes are for the printed orientation under each equivalent plane or direction. The series takes at each sign the one that lowers the energy most, as if the defect could turn, and does so for the form and the saddle separately, so it gives the easiest copy of this hop, which needn't be enough for long-range travel. The barrier's slopes hold only while a strain splits the lowest form's orientations by less than kT.", "notes": ["Another form lay within 0.15 eV of the lowest, and could fall below it under strain.", "Another path's top lay within 0.15 eV of this saddle, and could come lower under strain.", "This charge needn't be the stable one at a given Fermi level.", "Without strain, one such path runs only within one plane, or any equivalent one, and the search found none as low that spreads further."], "host_crystal": {"space_group": "P6_3mc", "a_b_c_Å": {"r²SCAN": [3.236, 3.236, 5.211], "HSE06": [3.249, 3.249, 5.221], "PBEsol": [3.23, 3.23, 5.213]}, "volume_per_atom_Å3": {"r²SCAN": 11.81, "HSE06": 11.94, "PBEsol": 11.77}, "bulk_modulus_GPa": {"r²SCAN": 150, "HSE06": 145, "PBEsol": 145}, "elastic_constants_in_r²SCAN_GPa": {"C11": 210, "C12": 130, "C13": 113, "C33": 222, "C44": 38, "C66": 40}, "band_gap_eV": {"r²SCAN": 1.26, "HSE06": 2.52, "PBEsol": 0.72}, "gap_under_pressure_meV_per_GPa": {"r²SCAN": 10.3, "HSE06": 16.1, "PBEsol": 9.9}}, "lowest_form": {"charge": 1, "net_spin_μB": 0, "structure_in_r²SCAN": {"point_group_within_0.1_Å": "m", "in_words": "One Ag lies between the sites, with 1 O at 2.12 Å, 2 O at 2.38 to 2.42 Å, 1 Zn at 2.40 Å and 4 Zn at 2.61 to 2.67 Å. One Zn lies between the sites, with 4 O at 1.88 to 2.06 Å, 1 Ag at 2.40 Å and 1 Zn at 2.60 Å. A site of Zn, which in the perfect crystal has 4 neighbours at a mean 1.97 Å, is empty, with 3 O at 2.06 to 2.19 Å and 1 O at 2.81 Å from its middle. The host's other largest moves are O by 0.84 Å, Zn by 0.35 Å, Zn by 0.32 Å and Zn by 0.30 Å.", "nearest_atoms_Å": ["Zn 0.39 -0.24 -1.06", "Ag -0.63 0.38 1.01", "O 2.00 -1.17 -0.77", "O -1.40 -1.09 -0.74", "O 0.23 1.75 -0.73", "O 0.28 -0.16 -3.12", "O 0.24 -0.14 2.87", "Zn 2.07 -1.21 -2.81", "Zn 0.30 1.89 2.93", "Zn -1.48 -1.22 2.91", "Zn -3.05 -0.16 0.01", "Zn -1.40 2.74 0.02"]}, "Bader_charges_and_volumes_in_r²SCAN": "Ag +0.49 e and 16.4 Å³; Zn +1.23 e and 9.9 Å³; the perfect host's O -1.29 e and 13.1 Å³; the perfect host's Zn +1.29 e and 10.5 Å³", "elastic_dipole_eV": {"r²SCAN": [17.3, 17.2, 19.0, 0.1, -0.3, -0.1], "HSE06": [16.8, 16.7, 18.3, 0.1, -0.2, -0.1], "PBEsol": [16.9, 16.7, 18.1, 0.2, -0.4, -0.2]}, "relaxation_volume_Å3": {"r²SCAN": 19.0, "HSE06": 19.1, "PBEsol": 18.9}, "relaxation_volume_with_the_Fermi_level_at_the_conduction_band_Å3": {"r²SCAN": 20.7, "HSE06": 21.7, "PBEsol": 20.5}}, "saddle": {"charge": 1, "net_spin_μB": 0, "structure_in_r²SCAN": {"point_group_within_0.1_Å": "m", "in_words": "One Ag lies between the sites, with 3 O at 2.23 to 2.34 Å, 4 Zn at 2.48 to 2.61 Å, 1 O at 2.56 Å and 2 Zn at 2.82 to 2.84 Å. One Zn has 3 O at 1.87 to 2.00 Å and 1 Ag at 2.49 Å, and lies 0.81 Å from a site of Zn, which in the perfect crystal has 4 neighbours at a mean 1.97 Å. The host's other largest moves are Zn by 0.79 Å, O by 0.42 Å, O by 0.41 Å and Zn by 0.37 Å.", "nearest_atoms_Å": ["Zn 0.64 -0.63 -0.86", "Ag -0.64 0.63 0.86", "O 2.29 -1.53 -0.81", "O -1.09 -1.49 -0.82", "O 0.63 1.37 -0.96", "O 0.58 -0.51 2.32", "O -1.02 2.27 2.33", "Zn -1.09 2.38 -0.84", "Zn 0.71 1.42 2.87", "O -2.66 -0.55 1.90", "Zn -2.74 -0.59 -0.12", "Zn -2.70 1.33 2.66", "Zn -1.06 -1.53 2.65"]}, "Bader_charges_and_volumes_in_r²SCAN": "Ag +0.51 e and 15.1 Å³; Zn +1.24 e and 10.6 Å³", "elastic_dipole_eV": {"r²SCAN": [20.6, 20.5, 21.1, 0.1, 0.1, 0.0], "HSE06": [19.7, 19.7, 20.4, 0.1, 0.2, 0.0], "PBEsol": [19.7, 19.7, 20.6, 0.0, 0.1, 0.0]}, "relaxation_volume_Å3": {"r²SCAN": 22.1, "HSE06": 22.0, "PBEsol": 22.0}, "relaxation_volume_with_the_Fermi_level_at_the_conduction_band_Å3": {"r²SCAN": 23.8, "HSE06": 24.6, "PBEsol": 23.6}}, "hop": {"largest_moves_between_its_ends": "Ag by (-0.7, 1.2, 0.0) Å, Zn by (0.0, 0.1, -1.1) Å and Zn by (-0.1, 0.0, 1.1) Å", "barrier_eV": {"r²SCAN": 0.44, "HSE06": 0.4, "PBEsol": 0.42}, "migration_dipole_eV": {"r²SCAN": [3.4, 3.3, 2.2, 0.1, 0.1, 0.0], "HSE06": [3.0, 2.9, 2.0, 0.1, 0.2, 0.0], "PBEsol": [3.0, 2.9, 2.5, 0.0, 0.1, 0.0]}, "migration_volume_Å3": {"r²SCAN": 3.1, "HSE06": 2.9, "PBEsol": 3.1}, "slopes_of_the_barrier": {"meV_per_%_of_biaxial_strain": {"(0 0 1)": {"r²SCAN": -45, "HSE06": -40, "PBEsol": -34}}, "meV_per_%_of_strain_under_uniaxial_stress": {"[1 0 0], [1 1 0], [0 1 0]": {"r²SCAN": -12, "HSE06": -11, "PBEsol": -9}}}, "classical_rates_with_an_assumed_prefactor_of_1e13_per_s": {"at_400_°C": {"log10_of_hops_per_s": {"r²SCAN": 9.7, "HSE06": 10.0, "PBEsol": 9.9}, "factor_at_1_GPa_of_pressure": {"r²SCAN": 0.71, "HSE06": 0.73, "PBEsol": 0.72}, "range_of_the_methods_in_decades": 0.3}}}, "agreement_of_the_methods": "Each of the defect's volumes and slopes has 3 methods. Of the 7 that aren't close to zero, they agree on every sign, and their range is a median 5% of the largest size.", "series_in_r²SCAN": {"hydrostatic_pressure": {"volume_change_%": [-1.5, 0.0, 1.5], "pressure_GPa": [2.33, 0.0, -2.17], "lowest_form": {"mean_distance_from_Ag_to_its_1_nearest_O_Å": [2.112, 2.119, 2.126]}, "saddle": {"mean_distance_from_Ag_to_its_3_nearest_O_Å": [2.259, 2.268, 2.277]}, "barrier_eV": [0.484, 0.439, 0.396]}, "biaxial_strain_on_(0 0 1)": {"strain_%": [-2.0, -1.0, 0.0, 1.0, 2.0], "stress_GPa": [-4.6, -2.27, 0.0, 2.19, 4.27], "volume_change_per_unit_strain": 0.98, "lowest_form": {"mean_distance_from_Ag_to_its_1_nearest_O_Å": [2.09, 2.104, 2.119, 2.135, 2.149]}, "saddle": {"mean_distance_from_Ag_to_its_3_nearest_O_Å": [2.246, 2.256, 2.268, 2.28, 2.293]}, "barrier_eV": [0.529, 0.484, 0.439, 0.395, 0.353]}, "uniaxial_stress_along_[1 0 0]_unless_another_is_named": {"strain_%": [-1.0, 0.0, 1.0], "stress_GPa": [-1.21, 0.0, 1.18], "volume_change_per_unit_strain": 0.26, "lowest_form": {"direction": ["[1 1 0]", null, "[1 0 0]"], "mean_distance_from_Ag_to_its_1_nearest_O_Å": [2.116, 2.119, 2.124]}, "saddle": {"direction": ["[0 1 0]", null, "[1 0 0]"], "mean_distance_from_Ag_to_its_3_nearest_O_Å": [2.268, 2.268, 2.272]}, "barrier_eV": [0.453, 0.439, 0.428]}}, "run_times": ["r²SCAN relaxation and search for lower states of the perfect supercell, in the DFT code (140 atoms): 112 s on 8 vCPUs (AMD EPYC).", "r²SCAN relaxation and search for lower states, in the DFT code (141 atoms): 242 s on 8 vCPUs (Intel Xeon).", "r²SCAN relaxations and searches for lower states under strain of the perfect supercell, in the DFT code, 5 runs (140 atoms): 156 to 310 s each on 8 vCPUs (AMD EPYC).", "r²SCAN relaxations and searches for lower states under strain, in the DFT code (141 atoms): 1,016 s on 8 vCPUs (AMD EPYC).", "r²SCAN saddle search and search for lower states, in the DFT code (141 atoms): 539 s on 8 vCPUs (AMD EPYC).", "r²SCAN saddle searches and searches for lower states under strain, in the DFT code (141 atoms): 3,720 s on 8 vCPUs (Intel Xeon).", "HSE06 relaxation and search for lower states of the perfect supercell, in the DFT code (140 atoms): 24 s on one H200.", "HSE06 relaxation and search for lower states, in the DFT code (141 atoms): 26 s on one H100.", "HSE06 saddle search and search for lower states, in the DFT code (141 atoms): 45 s on one H100.", "PBEsol relaxation and search for lower states of the perfect supercell, in the DFT code (140 atoms): 54 s on 8 vCPUs (AMD EPYC).", "PBEsol relaxation and search for lower states, in the DFT code (141 atoms): 133 s on 8 vCPUs (AMD EPYC).", "PBEsol saddle search and search for lower states, in the DFT code (141 atoms): 286 s on 8 vCPUs (Intel Xeon)."]}